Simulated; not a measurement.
{"formula": "BiVO4", "space_group": "C2", "property": "relaxed structure and formation energy", "method": {"name": "r²SCAN", "program": "dft", "known_error": "On oxides and halides in our tests, it missed measured formation enthalpies by 0.07 eV per atom and volumes by 1% on average. Its competing phases and elements may have used any of our builds. Put on one zero, their energies agreed within 0.13 meV per atom in nine of ten, but about one magnetic run in fifty ended in another state."}, "notes": ["A learned potential took the relaxation's first steps, and DFT finished it. No distortion of lower symmetry was looked for, except any that an order of spins or orbitals brings, so the crystal may be unstable against one.", "The values with spin–orbit coupling rest on a further run, with no atom moved. All the others leave it out. In our tests on four compounds of Pb, formation energies lay 0.12 eV per atom below measured enthalpies on average without the coupling, and 0.03 below with it.", "The hull is built from a list of measured and predicted phases of these elements, in the same method. Most of those were relaxed by a learned potential and then loosely by DFT, which in a few left the potential's cell as it was.", "In our tests the cohesive energies of 22 transition metals missed by 0.4 eV per atom on average, and a compound carries its elements' errors in proportion.", "Without spin–orbit coupling, which lowers free atoms of Tl, Pb, Bi and Po, the cohesive energy is too high.", "A label such as O1 counts that element's sites, in the structure's order.", "The formation energy is relative to rhombohedral Bi, bcc V and O₂ molecules.", "With spin–orbit coupling a gap in r²SCAN is usually too narrow, so it needn't be nearer the real one than the gap without."], "structure": {"cell": {"a": 7.734, "b": 5.485, "c": 5.263, "beta": 123.84}, "sites": [["Bi", "2a", 0, 0, 0], ["V", "2b", 0, 0.4327, 0.5], ["O", "4c", 0.1212, 0.2621, 0.8354], ["O", "4c", 0.193, 0.6101, 0.5433]], "relaxed_in": "r²SCAN", "before_relaxation": {"source": "a calculated one from the Materials Project", "space_group": "C2", "cell": {"a": 7.554, "b": 5.91, "c": 5.339, "beta": 122.33}, "sites": [["Bi", "2a", 0, 0, 0], ["V", "2b", 0, 0.4034, 0.5], ["O", "4c", 0.129, 0.2505, 0.8399], ["O", "4c", 0.199, 0.5718, 0.5378]]}}, "values": {"formation_energy_eV_per_atom": -2.065, "energy_above_hull_meV_per_atom": 51, "cohesive_energy_eV_per_atom": 5.12, "band_gap_eV": 3.26, "gap_is_direct": true, "least_direct_gap_eV": 3.26, "density_g_per_cm3": 5.8, "volume_Å3_per_atom": 15.45, "magnetic_order": "none", "formation_energy_with_spin_orbit_eV_per_atom": -1.984, "band_gap_with_spin_orbit_eV": 2.96, "least_direct_gap_with_spin_orbit_eV": 3.0, "dimensions_of_bonding": 3, "is_polar": true, "nearest_neighbours_Å": {"V–O": 1.69, "Bi–O": 2.14}, "neighbours": {"Bi": "6 O (2 at 2.14, 2 at 2.33 and 2 at 2.86 Å) [2 more O at 3.20 Å]", "V": "4 O (2 at 1.69 and 2 at 1.74 Å) [VO₄ tetrahedron, angles 104 to 115°]", "O1": "1 V at 1.74 Å and 2 Bi at 2.14 and 2.86 Å", "O2": "1 V at 1.69 Å and 1 Bi at 2.33 Å (V–O–Bi 108°)"}, "shortest_distances_of_other_pairs_Å": {"Bi–V": 3.27}, "lowest_mixture_of_other_formulas": [{"formula": "Bi4V2O11", "space_group": "P2_1/c", "share_of_atoms": 0.708, "formation_energy_eV_per_atom": -1.881, "structure_is_from": "the Materials Project"}, {"formula": "V2O5", "space_group": "P4/n", "share_of_atoms": 0.292, "formation_energy_eV_per_atom": -2.478, "structure_is_from": "our own calculations"}], "energy_above_that_mixture_meV_per_atom": -10}, "measured": ["Measured on BiVO4 (pucherite, Pbcn): density 6.69 g/cm³.", "Measured on BiVO4 (pucherite, Pbcn): density 6.57 g/cm³ (calculated from X-ray cell).", "Measured on VBiO4 (Pbcn): volume 13.51 Å³/atom (diffraction)."], "notes_on_the_results": {"notes": ["Through its 6 O, Bi shares edges with 2 V, and corners with 4 Bi (Bi–O–Bi 142°) and 2 V. Through its 4 O, V shares edges with 2 Bi, and corners with 2 Bi.", "The crystal lies 51 meV per atom above another structure of this formula, one from the Materials Project in space group I4_1/a. That structure has a formation energy of −2.116 eV per atom and 12.7 Å³ per atom, and is listed with 12 atoms in its primitive cell. On its own mesh of k-points, that structure's gap is 2.5 eV in r²SCAN. The Materials Project or the COD lists a sample in that space group.", "The V₂O₅ in the mixture lies 12 meV per atom below a measured form, which is in space group Pmmn (COD 2020756).", "No moments survive from a start with parallel spins.", "The band gap is direct, at the zone-boundary point k = (1, 0, −0.5). Here k is in the reciprocal axes of the conventional cell.", "Without spin–orbit coupling, a wide gap in r²SCAN of an oxide of Bi is typically within about 10% of the measured edge of absorption."]}, "run_times": {"relaxation_and_ground_state": ["The learned potential PET-OMat, first guess at the structure, which DFT may not use (6 atoms): 9 s on 4 vCPUs (AMD EPYC).", "r²SCAN single point, 3 runs (6 atoms): from 6 s (60 k-points) to 11 s (392 k-points) on 4 vCPUs (AMD EPYC), summing to 27 s.", "r²SCAN relaxation (6 atoms, 100 k-points, 9 steps): 13 s on 4 vCPUs (AMD EPYC).", "r²SCAN single point with band energies, 2 runs (6 atoms, 100 k-points): 7 s (bands at 29 k-points) and 10 s (bands at 185 k-points) on 4 vCPUs (AMD EPYC).", "r²SCAN+SOC single point with band energies (6 atoms, 60 k-points, bands at 10 k-points): 10 s on 4 vCPUs (AMD EPYC).", "r²SCAN+SOC single point with band energies (6 atoms, 60 k-points, with a search for the band edges over many further k-points): 8 s on 16 vCPUs (AMD EPYC).", "Together these used 7.2 vCPU-minutes."]}}